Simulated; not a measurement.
{"series": "The ions of M(NEt2)4, in the gas", "what_changes": "the central atom, M", "about": "These values are gathered from the members' own records, and the series may have further members that aren't given here. A pair of members is compared in the methods that have both. The methods disagree on it if two put it in opposite orders, each by more than any stated margin, and it's otherwise too close to tell if one is within that margin. Signs are counted likewise. A percentage is null where the mean size is within the margin. Agreement between methods doesn't show that they're right.", "quantities": [{"quantity": "the vertical ionisation energy, in eV", "methods_and_checks": ["Single points in PySCF, in a triple-zeta basis with diffuse functions (quadruple zeta for CCSD(T)), on ωB97X-D3(BJ) structures, with a shared spin–orbit shift and, unless the value is vertical, zero-point energy. A member may never have been made. The check that follows covers only the members that are marked as within it. On 24 measured vertical ionisation energies of transition metals' compounds (d⁰ and d¹⁰ halides and oxides, metallocenes and two carbonyls), ωB97M-V is off by a mean of 0.22 eV (2.3%), which passes the limit of 5% that was set beforehand, as do its trends."], "members": [{"member": "Ti(NEt2)4", "ωB97M-V": 7.18, "PBE0-D3(BJ)": 6.78, "r²SCAN-D4": 6.49, "B2GP-PLYP-D3(BJ)": 7.07}, {"member": "Zr(NEt2)4", "ωB97M-V": 7.14, "PBE0-D3(BJ)": 6.7, "r²SCAN-D4": 6.38, "B2GP-PLYP-D3(BJ)": 7.06}, {"member": "Hf(NEt2)4", "ωB97M-V": 7.21, "PBE0-D3(BJ)": 6.73, "r²SCAN-D4": 6.41, "B2GP-PLYP-D3(BJ)": 7.15}], "agreement": {"margin": 0.05, "all methods": {"on_each_member's_sign": {"agree": 3, "disagree": 0}, "on_each_pair's_order": {"agree": 0, "disagree": 1, "too_close_to_tell": 2}}, "PBE0-D3(BJ) against ωB97M-V": {"on_each_member's_sign": {"agree": 3, "disagree": 0}, "on_each_pair's_order": {"agree": 0, "disagree": 0, "too_close_to_tell": 3}, "mean_difference": -0.44, "mean_absolute_difference_as_percent_of_the_mean_size": 6.1, "mean_absolute_difference_in_changes_between_members_as_percent_of_their_mean_size": null}, "r²SCAN-D4 against ωB97M-V": {"on_each_member's_sign": {"agree": 3, "disagree": 0}, "on_each_pair's_order": {"agree": 0, "disagree": 0, "too_close_to_tell": 3}, "mean_difference": -0.75, "mean_absolute_difference_as_percent_of_the_mean_size": 10.5, "mean_absolute_difference_in_changes_between_members_as_percent_of_their_mean_size": null}, "B2GP-PLYP-D3(BJ) against ωB97M-V": {"on_each_member's_sign": {"agree": 3, "disagree": 0}, "on_each_pair's_order": {"agree": 1, "disagree": 0, "too_close_to_tell": 2}, "mean_difference": -0.0833, "mean_absolute_difference_as_percent_of_the_mean_size": 1.2, "mean_absolute_difference_in_changes_between_members_as_percent_of_their_mean_size": null}}}, {"quantity": "the adiabatic ionisation energy, in eV", "methods_and_checks": ["Single points in PySCF, in a triple-zeta basis with diffuse functions (quadruple zeta for CCSD(T)), on ωB97X-D3(BJ) structures, with a shared spin–orbit shift and, unless the value is vertical, zero-point energy. A member may never have been made. Each ion has the lowest form that any start reached. Other isomers weren't searched for, and may lie lower. The check that follows covers only the members that are marked as within it. On 23 measured adiabatic ionisation energies of transition metals' compounds (small oxides, carbonyls, Cp compounds and three monofluorides), ωB97M-V is off by a mean of 0.22 eV (2.9%), which passes the limit of 5% that was set beforehand, as do its trends."], "members": [{"member": "Ti(NEt2)4", "ωB97M-V": 6.64, "PBE0-D3(BJ)": 6.46, "r²SCAN-D4": 6.35, "B2GP-PLYP-D3(BJ)": 6.55}, {"member": "Zr(NEt2)4", "ωB97M-V": 6.65, "PBE0-D3(BJ)": 6.46, "r²SCAN-D4": 6.3, "B2GP-PLYP-D3(BJ)": 6.59}, {"member": "Hf(NEt2)4", "ωB97M-V": 6.76, "PBE0-D3(BJ)": 6.56, "r²SCAN-D4": 6.41, "B2GP-PLYP-D3(BJ)": 6.71}], "agreement": {"margin": 0.05, "all methods": {"on_each_member's_sign": {"agree": 3, "disagree": 0}, "on_each_pair's_order": {"agree": 2, "disagree": 0, "too_close_to_tell": 1}}, "PBE0-D3(BJ) against ωB97M-V": {"on_each_member's_sign": {"agree": 3, "disagree": 0}, "on_each_pair's_order": {"agree": 2, "disagree": 0, "too_close_to_tell": 1}, "mean_difference": -0.19, "mean_absolute_difference_as_percent_of_the_mean_size": 2.8, "mean_absolute_difference_in_changes_between_members_as_percent_of_their_mean_size": 16.7}, "r²SCAN-D4 against ωB97M-V": {"on_each_member's_sign": {"agree": 3, "disagree": 0}, "on_each_pair's_order": {"agree": 2, "disagree": 0, "too_close_to_tell": 1}, "mean_difference": -0.33, "mean_absolute_difference_as_percent_of_the_mean_size": 4.9, "mean_absolute_difference_in_changes_between_members_as_percent_of_their_mean_size": 50.0}, "B2GP-PLYP-D3(BJ) against ωB97M-V": {"on_each_member's_sign": {"agree": 3, "disagree": 0}, "on_each_pair's_order": {"agree": 2, "disagree": 0, "too_close_to_tell": 1}, "mean_difference": -0.0667, "mean_absolute_difference_as_percent_of_the_mean_size": 1.0, "mean_absolute_difference_in_changes_between_members_as_percent_of_their_mean_size": 33.3}}}, {"quantity": "the adiabatic electron affinity, in eV", "methods_and_checks": ["Single points in PySCF, in a triple-zeta basis with diffuse functions (quadruple zeta for CCSD(T)), on ωB97X-D3(BJ) structures, with a shared spin–orbit shift and, unless the value is vertical, zero-point energy. A member may never have been made. Each ion has the lowest form that any start reached. Other isomers weren't searched for, and may lie lower. The check that follows covers only the members that are marked as within it. On 36 measured adiabatic electron affinities of transition metals' compounds (mostly oxides and carbonyls, with only two halides), ωB97M-V is off by a mean of 0.20 eV (9.8%), which passes the limit of 12% that was set beforehand, as do its trends."], "members": [{"member": "Ti(NEt2)4", "ωB97M-V": 0.7, "PBE0-D3(BJ)": 0.5, "r²SCAN-D4": 0.3, "B2GP-PLYP-D3(BJ)": 0.24}, {"member": "Zr(NEt2)4", "note": "In ωB97M-V the anion lies above the neutral and a free electron, so it's at best metastable. Zr(NEt2)4⁻ holds its electron so weakly that more diffuse functions might bind it markedly more.", "ωB97M-V": -0.28, "PBE0-D3(BJ)": -0.33, "r²SCAN-D4": -0.18, "B2GP-PLYP-D3(BJ)": -0.52}, {"member": "Hf(NEt2)4", "note": "No form of Hf(NEt2)4⁻ was found that holds its electron and lies less than 1 eV above Hf(NEt2)4, in ωB97X-D3(BJ) and without zero-point energy."}], "agreement": {"margin": 0.05, "all methods": {"on_each_member's_sign": {"agree": 2, "disagree": 0}, "on_each_pair's_order": {"agree": 1, "disagree": 0}}, "PBE0-D3(BJ) against ωB97M-V": {"on_each_member's_sign": {"agree": 2, "disagree": 0}, "on_each_pair's_order": {"agree": 1, "disagree": 0}, "mean_difference": -0.125, "mean_absolute_difference_as_percent_of_the_mean_size": 25.5, "mean_absolute_difference_in_changes_between_members_as_percent_of_their_mean_size": 15.3}, "r²SCAN-D4 against ωB97M-V": {"on_each_member's_sign": {"agree": 2, "disagree": 0}, "on_each_pair's_order": {"agree": 1, "disagree": 0}, "mean_difference": -0.15, "mean_absolute_difference_as_percent_of_the_mean_size": 51.0, "mean_absolute_difference_in_changes_between_members_as_percent_of_their_mean_size": 51.0}, "B2GP-PLYP-D3(BJ) against ωB97M-V": {"on_each_member's_sign": {"agree": 2, "disagree": 0}, "on_each_pair's_order": {"agree": 1, "disagree": 0}, "mean_difference": -0.35, "mean_absolute_difference_as_percent_of_the_mean_size": 71.4, "mean_absolute_difference_in_changes_between_members_as_percent_of_their_mean_size": 22.4}}}, {"quantity": "the peak of the total cross section for ionisation by electrons, in Å²", "methods_and_checks": ["The binary-encounter-Bethe (BEB) model, on PySCF's Hartree–Fock orbitals with its threshold moved to DFT's ionisation energy, or on G₀W₀'s levels from ωB97X-D3(BJ). Both have core potentials beyond Ne. On 1 measured peak cross section of a transition metal's compound, BEB on Hartree–Fock's levels is off by 0.30 Å² (2.0%), but that is too few to judge."], "members": [{"member": "Ti(NEt2)4", "BEB on Hartree–Fock's levels": 55.5, "BEB on G₀W₀'s levels": 64.3}, {"member": "Zr(NEt2)4", "BEB on Hartree–Fock's levels": 55.7}, {"member": "Hf(NEt2)4", "BEB on Hartree–Fock's levels": 55.5}]}, {"quantity": "the mean static electronic polarisability, in Å³", "methods_and_checks": ["ωB97M-V without its VV10 term, in PySCF, with all electrons in x2c-TZVPPall and diffuse functions. The polarisability is the electronic part alone, from the dipole in small static fields. The check that follows covers only the members that are marked as within it. On 16 measured polarisabilities (of hydrides, halides, three metallocenes and OsO4), ωB97M-V is off by a mean of 0.31 Å³ (3.6%), which passes the limit of 6% that was set beforehand, as do its trends."], "members": [{"member": "Ti(NEt2)4", "ωB97M-V": 41.0}, {"member": "Zr(NEt2)4", "ωB97M-V": 41.3}, {"member": "Hf(NEt2)4", "ωB97M-V": 40.8}]}]}